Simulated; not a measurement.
{"formula": "C14H10N2O9Re2", "space_group": "P-1", "property": "orbital make-up of the electronic states", "method": {"name": "r²SCAN+rVV10, with Löwdin's projections of the states", "program": "our DFT code", "known_error": "In our tests on 61 crystals, our DFT code and VASP agreed within 0.05 eV on a centre and 1 point on a share nine times in ten, but another choice of orbitals often changes a share by 10 to 60% of itself, and typically moves a centre by 0.1 eV, or by 0.3 for an early metal's d and 0.7 for a metal's p."}, "notes": ["Our DFT code projects the states on free atoms' orbitals, made orthogonal by Löwdin's method, and our own script averages over energy, so counts and shares are approximate.", "A shell's centre is the mean energy of the middle 80% of its filled states, over all its element's atoms, and its marks are the means around their 10% and 90% points. Its count includes its share of the bonds, so a formally empty shell has one too.", "Energies are from the valence-band top, and states are counted down to −12 eV. A shell may have gaps between its marks, so its centre is a mean and needn't be a level. Weight in a distant band can pull a mark far out, and the centre too.", "The shares of the highest filled and the lowest empty state are means over any states that are degenerate with them. Those within 0.3 eV can differ, since a flatter band nearby can outweigh that state.", "The rest of the states lies in shells that aren't named, such as most elements' outer s, or in no orbital, as between the atoms. Most metals' empty p shells aren't projected on, so their neighbours' counts and shares take in part of that weight.", "These states are calculated without spin–orbit coupling, which would split Re 5d.", "The remaining notes are on the crystal's structure and ground state.", "In a crystal of molecules, the gap in r²SCAN+rVV10 was typically 35 to 45% narrower than by G₀W₀ in our tests."], "caution": "Some of these results are doubtful; see the notes after them.", "values": {"filled_shells": {"N 2p": {"electrons_per_atom": 3.6, "centre_eV": -5.43, "lower_mark_eV": -10.8, "upper_mark_eV": -0.3}, "H 1s": {"electrons_per_atom": 0.7, "centre_eV": -5.65, "lower_mark_eV": -10.6, "upper_mark_eV": -2.6}, "Re 5d": {"electrons_per_atom": 5.9, "centre_eV": -2.61, "lower_mark_eV": -7.9, "upper_mark_eV": -0.3}, "C 2p": {"electrons_per_atom": 2.4, "centre_eV": -5.57, "lower_mark_eV": -8.3, "upper_mark_eV": -2.5}, "O 2p": {"electrons_per_atom": 4.4, "centre_eV": -6.28, "lower_mark_eV": -8.9, "upper_mark_eV": -3.3}}, "shares_within_0.3_eV_of_the_valence_band_top_percent": {"Re 5d": 32, "C 2p": 19, "N 2p": 17, "O 2p": 15, "H 1s": 4, "the rest": 12}, "shares_within_0.3_eV_of_the_conduction_band_bottom_percent": {"C 2p": 63, "O 2p": 28, "Re 5d": 1, "the rest": 7}, "shares_of_the_highest_filled_state_percent": {"Re 5d": 38, "C 2p": 23, "O 2p": 19, "N 2p": 3, "the rest": 17}, "shares_of_the_lowest_empty_state_percent": {"C 2p": 64, "O 2p": 29, "the rest": 7}}, "structure": {"cell": {"a": 8.879, "b": 9.075, "c": 11.866, "alpha": 111.13, "beta": 91.22, "gamma": 96.99}, "sites": [["N", "2i", 0.0001, 0.4991, 0.2879], ["N", "2i", 0.1413, 0.7169, 0.8281], ["H", "2i", 0.0155, 0.1243, 0.1728], ["H", "2i", 0.0536, 0.61, 0.3052], ["H", "2i", 0.085, 0.8065, 0.6947], ["H", "2i", 0.1361, 0.3926, 0.3773], ["H", "2i", 0.1644, 0.0479, 0.9568], ["H", "2i", 0.1835, 0.37, 0.2278], ["H", "2i", 0.1443, 0.938, 0.0545], ["H", "2i", 0.3206, 0.0492, 0.0514], ["H", "2i", 0.3452, 0.8652, 0.8391], ["H", "2i", 0.3324, 0.7678, 0.9441], ["Re", "2i", 0.2686, 0.4038, 0.8345], ["Re", "2i", 0.3297, 0.2383, 0.5635], ["C", "2i", 0.0295, 0.773, 0.765], ["C", "2i", 0.0899, 0.3737, 0.2866], ["C", "2i", 0.0906, 0.2364, 0.7962], ["C", "2i", 0.1063, 0.197, 0.5318], ["C", "2i", 0.1255, 0.5575, 0.7889], ["C", "2i", 0.2207, 0.9748, 0.9957], ["C", "2i", 0.2293, 0.5081, 1], ["C", "2i", 0.2699, 0.8295, 0.8996], ["C", "2i", 0.3189, 0.0457, 0.6064], ["C", "2i", 0.3329, 0.4622, 0.5761], ["C", "2i", 0.3566, 0.1461, 0.3922], ["C", "2i", 0.3976, 0.263, 0.869], ["C", "2i", 0.4537, 0.5479, 0.8329], ["C", "2i", 0.4482, 0.7204, 0.3885], ["O", "2i", 0.0104, 0.8649, 0.2302], ["O", "2i", 0.0233, 0.8308, 0.4877], ["O", "2i", 0.2044, 0.5717, 0.0999], ["O", "2i", 0.3133, 0.9397, 0.6378], ["O", "2i", 0.3343, 0.5932, 0.5865], ["O", "2i", 0.3207, 0.6996, 0.3613], ["O", "2i", 0.3671, 0.094, 0.2894], ["O", "2i", 0.4373, 0.3726, 0.1718], ["O", "2i", 0.4745, 0.1813, 0.8901]], "relaxed_in": "r²SCAN+rVV10", "starting_structure": "a measured one from the Crystallography Open Database"}, "ground_state": {"method": "r²SCAN+rVV10", "program": "our DFT code", "energy_above_hull_meV_per_atom": 272, "magnetic_order": "none"}, "notes_on_the_results": {"notes": ["What a shell has below the lowest energy that is counted, as in the 2s bands of N, O and F, is left out, so its count can be short. That limit may run through a band here, so the marks and centres of N 2p and H 1s may depend on it.", "The remaining notes are on the crystal's structure and ground state.", "Its volume ends 7% smaller than in the measured structure from which it began. The calculation leaves out thermal and zero-point expansion."]}, "run_times": {"this_property": ["Our DFT code, r²SCAN+rVV10 single point with density of states (74 atoms, 3×3×3 k-mesh, 245-point k-mesh for the density of states): 7.7 min on 16 vCPUs (Intel Xeon)."]}}